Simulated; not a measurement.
{"formula": "Y3Zn9Ga2", "space_group": "Immm", "property": "electric field gradients and quadrupole couplings", "method": {"name": "r²SCAN", "program": "dft", "known_error": "In our tests on 74 crystals, 83 quadrupole couplings of various elements lay typically 10% from the measured ones, and within 25% four times in five, though small ones can be far off."}, "notes": ["The gradients are for atoms at rest. Vzz is the tensor's principal value of largest size. A coupling is the size of eQVzz/h, for the isotope's tabulated quadrupole moment Q (Stone, IAEA, INDC(NDS)-0833, 2021). A site's number counts its element's sites in the structure's order."], "caution": "Some of these results are doubtful; see the notes after them.", "structure": {"cell": {"a": 4.218, "b": 9.444, "c": 12.432}, "sites": [["Y", "2a", 0, 0, 0], ["Y", "4i", 0, 0, 0.3051], ["Zn", "2d", 0.5, 0, 0.5], ["Zn", "8l", 0, 0.2763, 0.141], ["Zn", "8l", 0, 0.3678, 0.3388], ["Ga", "4h", 0, 0.205, 0.5]], "relaxed_in": "r²SCAN", "starting_structure": "a calculated one from the Alexandria database"}, "values": {"sites": {"Y1": {"Vzz_1e21_V_per_m2": -5.29, "asymmetry": 0.34}, "Y2": {"Vzz_1e21_V_per_m2": 2.98, "asymmetry": 0.96}, "Zn1": {"Vzz_1e21_V_per_m2": -2.83, "asymmetry": 0.05, "isotope": "67Zn", "quadrupole_coupling_size_MHz": 8.35, "highest_NQR_line_MHz": 2.5}, "Zn2": {"Vzz_1e21_V_per_m2": -3.72, "asymmetry": 0.98, "isotope": "67Zn", "quadrupole_coupling_size_MHz": 11.0, "highest_NQR_line_MHz": 2.91}, "Zn3": {"Vzz_1e21_V_per_m2": 1.89, "asymmetry": 0.5, "isotope": "67Zn", "quadrupole_coupling_size_MHz": 5.59, "highest_NQR_line_MHz": 1.6}, "Ga": {"Vzz_1e21_V_per_m2": 4.21, "asymmetry": 0.93, "Vzz_axis": "along a", "isotope": "69Ga", "quadrupole_coupling_size_MHz": 17.4, "highest_NQR_line_MHz": 9.87}}}, "ground_state": {"method": "r²SCAN", "program": "dft", "energy_above_hull_meV_per_atom": 50, "magnetic_order": "none"}, "notes_on_the_results": {"notes": ["By Löwdin's projections, Ga's p orbital along the axis of Vzz holds 1.08 electrons, and the two across it 1.13 each on average. These counts move charge from anions to cations, so they compare only between sites with like neighbours, and to about 0.03 electron. In our tests an imbalance of under 0.2 electron followed the gradient poorly.", "At Y1, Y2, Zn1, Zn2 and Zn3, a coarser mesh of k-points may change the gradient by up to a quarter, or by 0.04 × 10²¹ V/m² where it is small.", "Where the asymmetry is near 1, Vzz's sign and axis say little."]}, "run_times": {"this_property": ["r²SCAN single point with electric field gradients, 2 runs (14 atoms): 13 s (400 k-points) and 30 s (768 k-points) on 16 vCPUs (AMD EPYC).", "r²SCAN single point (14 atoms, 400 k-points): 19 s on 16 vCPUs (AMD EPYC).", "Together these used 17 vCPU-minutes."]}}